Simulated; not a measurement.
{"formula": "Pb7Fe7F34", "space_group": "P-1", "property": "effective masses", "method": {"name": "r²SCAN+U without spin–orbit coupling or phonons, as the bare bands' conductivity masses, averaged over each edge's carriers at 300 K", "program": "The DFT code and BoltzTraP2 26.3.1"}, "notes": ["A carrier's mass is the harmonic mean over directions.", "The distance to the next band is the least at one k-point, among the states within 0.1 eV of the edge.", "A density-of-states mass is that of one band with both spins which would hold as many carriers.", "The moments are held in their order, which a real crystal may have lost at 300 K. Another order, even of nearly the same energy, can halve or double a heavy mass.", "Values are capped at 50 mₑ. A heavier mass is only rough, and the interpolation's noise can make it far too light.", "These masses can depend strongly on the U, and with the same U two codes differed by a quarter in one of our tests. Real carriers in such a crystal may hop as small polarons, which are left out.", "Coordinates of k are in the reciprocal axes of the conventional cell.", "The remaining notes are on the crystal's structure and ground state.", "In our tests on five chlorides and bromides, the gap in r²SCAN with a U was up to 1.5 eV too narrow. We have tested no fluoride, whose gap may be several eV too narrow.", "r²SCAN+U can choose the wrong magnetic order, or give one to a crystal that really has none.", "With a U, an order of the d orbitals can distort a crystal far more than it really does."], "caution": "Some of these results are doubtful; see the notes after them.", "values": {"electron_mass_mₑ": "over 50", "electron_masses_by_direction_mₑ": {"along [01−1]": 48, "at 2° from a": "over 50", "at 11° from [011]": "over 50"}, "electron_density_of_states_mass_mₑ": 18, "effective_density_of_conduction_states_at_300_K_per_cm3": 2e+21, "conduction_bottom_at": "zone-boundary point k = (0.5, 0.5, 0.5)", "distance_to_the_next_conduction_band_of_its_spin_eV": 0.0, "distance_to_the_conduction_bottom_of_the_other_spin_eV": 0.04, "hole_mass_mₑ": "over 50", "hole_masses_by_direction_mₑ": {"at 11° from [110]": "over 50", "at 24° from the normal to the bc plane": "over 50", "normal to the ab plane": "over 50"}, "hole_density_of_states_mass_mₑ": 14, "effective_density_of_valence_states_at_300_K_per_cm3": 1.4e+21, "valence_top_at": "zone-boundary point k = (0.5, 0.5, 0.5)", "distance_to_the_next_valence_band_of_its_spin_eV": 2.22, "distance_to_the_valence_top_of_the_other_spin_eV": 2.0}, "structure": {"cell": {"a": 7.637, "b": 9.897, "c": 9.918, "alpha": 69.02, "beta": 79.93, "gamma": 79.88}, "sites": [["Pb", "1a", 0, 0, 0], ["Pb", "2i", 0.0962, 0.7389, 0.7423], ["Pb", "2i", 0.2934, 0.1613, 0.5448], ["Pb", "2i", 0.2982, 0.548, 0.1597], ["Fe", "1h", 0.5, 0.5, 0.5], ["Fe", "2i", 0.1984, 0.8639, 0.3505], ["Fe", "2i", 0.1994, 0.3544, 0.8619], ["Fe", "2i", 0.4648, 0.1663, 0.1642], ["F", "2i", 0.0026, 0.0088, 0.2605], ["F", "2i", 0.0114, 0.4925, 0.7583], ["F", "2i", 0.018, 0.2532, 0.0137], ["F", "2i", 0.0202, 0.7542, 0.4952], ["F", "2i", 0.1834, 0.7784, 0.2089], ["F", "2i", 0.1901, 0.489, 0.9639], ["F", "2i", 0.1953, 0.2097, 0.7782], ["F", "2i", 0.1957, 0.9657, 0.4827], ["F", "2i", 0.2279, 0.2505, 0.2469], ["F", "2i", 0.2979, 0.897, 0.9], ["F", "2i", 0.3202, 0.428, 0.4221], ["F", "2i", 0.3734, 0.9832, 0.2105], ["F", "2i", 0.3742, 0.4581, 0.7136], ["F", "2i", 0.3898, 0.7221, 0.4383], ["F", "2i", 0.3937, 0.2321, 0.9704], ["F", "2i", 0.4628, 0.6443, 0.8796], ["F", "2i", 0.4674, 0.8934, 0.6432]], "relaxed_in": "r²SCAN+U (U = 2.5 eV on Fe)", "starting_structure": "a measured one from the Crystallography Open Database"}, "ground_state": {"method": "r²SCAN+U", "program": "dft", "energy_above_hull_meV_per_atom": 4, "magnetic_order": "ferrimagnetic", "kind_of_order_is_decided_in_this_method": false}, "notes_on_the_results": {"notes": ["Electrons, whose edge lies at the zone-boundary point k = (0.5, 0.5, 0.5): 47.6 mₑ along [01−1], 61 at 2° from a and 590 at 11° from [011], with a harmonic mean of 77. Their density-of-states mass, that of one band with both spins which would hold as many carriers as all their valleys do, is 18.3 mₑ. At the edge's own wavevector, the next band of its spin lies 0.02 eV higher. Among the states within 0.1 eV of the edge, that vertical distance falls to zero. The other spin's edge lies about 0.04 eV higher.", "Holes, whose edge lies at the zone-boundary point k = (0.5, 0.5, 0.5): 8500 mₑ at 11° from [110], 13000 at 24° from the normal to the bc plane and over 100000 normal to the ab plane, with a harmonic mean of 15000. Their density-of-states mass, that of one band with both spins which would hold as many carriers as all their valleys do, is 14.5 mₑ. At the edge's own wavevector, the next band of its spin lies 2.33 eV lower. Among the states within 0.1 eV of the edge, that vertical distance falls to about 2.22 eV. The other spin's edge lies about 2.00 eV lower.", "The remaining notes are on the crystal's structure and ground state.", "The crystal's relaxation began in space group C2/m with 48 atoms in the primitive cell, and didn't keep that symmetry.", "The magnetic order is undecided, since the lowest states are too close to rank with confidence."], "on_the_method": {"known_error": "We have no test on magnets or on bands as narrow as its electrons' and holes', whose masses depend strongly on the functional and the U, and whose real carriers often hop as small polarons."}}, "run_times": {"this_property": ["r²SCAN+U single point with band energies, 6 runs (48 atoms, 64 k-points, spin-polarised): from 1.7 min (bands at 36 k-points) to 4.1 min (bands at 160 k-points) on 16 vCPUs (AMD EPYC), summing to 17 min.", "BoltzTraP2, band interpolation and Boltzmann transport (48 atoms, 19 bands, 46 irreducible k-points): 4 s on 4 vCPUs (AMD EPYC).", "Together these used 4.6 vCPU-hours."]}}